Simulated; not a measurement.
{"title": "A matched pair for the selective deposition of Rh: Rh(acac)₃, with BuSH as the inhibitor, on Cu(111) and on Si₃N₄", "precursor": "Rh(acac)₃ [tris(acetylacetonato)rhodium]", "inhibitor": "BuSH [butanethiol]", "co-reactant": "H₂ [hydrogen]", "series": ["Selective deposition: each precursor, after BuSH [butanethiol], on two surfaces. The first is bare Cu(111), and the second is amorphous Si₃N₄ with 4.3 NH₂ and 4.3 NH per nm²"], "method": "Plane-wave PAW DFT, on periodic slabs. Learned potentials quenched any glass and proposed the poses and paths, and r²SCAN+rVV10 refined the lowest, so it gives the structures, bond lengths and charges. The other functionals' energies are single points on those structures, with hybrids only where the slab has a gap. A lower pose or path may exist, and only a few sorts of first reaction were searched. On a layer those were up to three sorts at what is left of the surface, and one attack on the inhibitor.", "known_errors": "Such calculations failed our test of whether they predict a measured selectivity. A kinetic rule, which we fixed beforehand, turned their energies into a call of growth on one surface, on the other, or with no selectivity. It was right for 22 of 50 published cases (44%), where always saying “no selectivity” is right for 25. Of the 25 selective cases it got 6 and had 3 backwards, and it called 9 of the other 25 selective. Where all the functionals agreed it was right for 19 of 38. On 24 further cases it got 11, as does that same guess. This tests the slabs, the energies and that rule together, and says nothing of any one energy's accuracy. The simpler comparisons of rates that are given here weren't tested themselves, and neither they nor the methods' agreement should be read as a forecast of whether or where a film grows. Each surface is one small, ideal patch, which is taken to stay as it is. A rate is that of the most reactive site that was found, however scarce, so a face with few such sites can seem as reactive as one with many. Steps, grain boundaries, dirt, later reactions, the precursor's decomposition in the gas and the growth of nuclei are left out, so a ratio of first steps' rates isn't a film's selectivity. This method's transition states missed our check against measurements: r²SCAN+rVV10 put 18 of 19, mostly of small molecules on silicon and metals, lower against the gas than experiments do, and was off by 0.38 eV on average (76% of their mean size, or 3.7 decades in a rate at 250 °C), and rev-vdW-DF2 by 0.30 eV (59%). A second check judged r²SCAN+rVV10's mean errors by pass marks that we fixed beforehand. Its measurements are mostly of small molecules, and its desorptions mostly of weakly bound ones, near 200 K. The 55 free-energy barriers to desorption from metals were 22% off, mostly too high, which passes, but is no better than guessing one value for all (rev-vdW-DF2 was 30% off, mostly too low, and misses). Without Au and Ag r²SCAN+rVV10's error is 32%, which would miss. The 31 on bare oxides and graphite were 18% off, which passes (rev-vdW-DF2 was 29% off, and misses). The 20 prefactors of desorption were 1.5 decades off, mostly too high, which only just passes, but is no better than guessing one value for all. The 16 free-energy barriers to a first reaction on metals were 26% off, mostly too low, which misses (rev-vdW-DF2 was 26% off, mostly too low, and misses). The 14 free-energy barriers to a layer's decomposition on metals were 51% off, mostly too high, which misses, and is no better than guessing one value for all (rev-vdW-DF2 was 50% off, and misses). The worst was four times too high, in a perfect layer that left its fragments no free site, and 3 more layers gave no value. The 10 chances that a precursor reacts at a collision were 4.2 decades off, too high in 8, which misses, and is no better than guessing one value for all (rev-vdW-DF2 was 4.0 decades off, too high in 8, and misses). About half of those references are our estimates from the dose that saturates a face, whereas the calculation is for its best site. The 12 chances that H₂ or CH₄ reacts at a collision with a metal were 1.6 decades off, too high in 12, which passes (rev-vdW-DF2 was 1.0 decades off, too high in 10, and passes). The 43 full layers' densities were 27% off, which misses. On metals the outcome was right for 42 of 43 molecules that react on heating, and 18 of 27 that leave whole, which misses. Another 5 of its slowest cases hadn't ended. No rate was checked for a precursor of Mo, Ru or Hf, on a native oxide, or for any precursor on a layer. The Si₃N₄ slab isn't in its lowest form. The values here count from the slab as it was prepared, unless they say otherwise.", "definitions": "Energies are electronic ones, in eV, with no zero-point term. A binding energy, a top and a reaction energy count from the surface and the molecule apart, and are negative where they lie lower. A reaction's top is its highest saddle, or what stands in for one, and its products may lie higher still. Its barrier is that top above the whole molecule's bound state, as it's given. No barrier was searched between that state and the gas or a path's start, so the desorption barrier is taken as the binding's size. A reaction's values are those of the site where its path was followed, and its product may lie lower at another. A table of the fastest reaction's rates takes each method's own fastest at each temperature. But on a layer each reaction's way in from the gas was followed too, and gives the top where it's the harder step. A layer's loss counts from the intact layer, with any co-reactant apart. It's that of one of the better-held molecules, so a weaker one may go sooner, and the last ones later. A method that has no value for it is given r²SCAN+rVV10's in the fates. Those and the uptakes are a freshly dosed layer's, before any co-reactant. A star marks what is bound to the surface, and ·H a molecule or ligand that has taken up a hydrogen.", "rates": {"about": "Rates are by transition-state theory, from each named method's energies on r²SCAN+rVV10's structures, with a value for each temperature. The spread is the range of the methods' logarithms. rev-vdW-DF2 and optB88-vdW are close kin, so their agreement shows little. Gases are ideal, with their translation, rigid rotation, symmetry number and spin. Calculated vibrations are r²SCAN+rVV10's harmonic ones, of the whole molecule and of the surface's light atoms that it engages. A small imaginary one counts as real, and any under 50 cm⁻¹ is raised to that. Vibrations from the clean face are r²SCAN+rVV10's harmonic ones for the same sort of state without the inhibitor, so they leave out any entropy that crowding takes. Estimated vibrations come from a rule of ours, which turns a gas's rigid motions into soft vibrations and is fitted to calculated ones, so their prefactors are only typical ones. On 919 calculated states, most of them outside that fit, it misses the free energy's thermal part by 12% on average (about 13-fold in a rate at 280 °C), and by far more with bulky ligands, so it's shifted to match a like calculated state where there is one. Every site is taken to cover 0.2 nm², to match the calculated one, to ignore its neighbours and to trap each molecule that strikes it while it's empty. Desorption follows from that by detailed balance. “At once” marks a constant over kT/h, about 10¹³ s⁻¹, where this theory fails and no spread is given. A reaction's rate is how fast an unreacted site is converted for good, if that were its only reaction. A product can fall back until its by-product leaves, or until a further step uses it up, which is assumed to take a second. Only the time that a site spends unreacted is counted, so a rate can exceed that step's. A layer's group that leaves as a molecule counts as lost only once it's in the gas. An H atom that splits off an arriving molecule on a metal is assumed not to return. The rate includes the wait for a molecule, so it can't exceed the collisions, and methods that all reach that limit may still differ on the barrier. Tunnelling, other conformers and a weakly bound molecule's free gliding are left out, so the spread isn't the whole error. These are single steps on an ideal face, and not rates of growth.", "celsius": [150, 250, 350], "pressures_Pa": {"precursor": 10, "inhibitor": 100, "co-reactant": 100}}, "surfaces": {"Cu(111)": {"is": "bare Cu(111)", "work_function_eV": {"r²SCAN+rVV10": 4.94}}, "Si₃N₄": {"is": "amorphous Si₃N₄ with 4.3 NH₂ and 4.3 NH per nm²", "note": "This is one patch of 1.2 nm² of one glass, whose sites differ from each other and from other patches'. Its top has tetrahedra that share an edge, which may be unusually reactive.", "slab's_band_edges_from_the_vacuum_eV": {"r²SCAN+rVV10": {"highest_filled": -4.53, "lowest_empty": -0.76}, "HSE06-D3(BJ)": {"highest_filled": -5.15, "lowest_empty": -0.75}}}}, "precursor_on_the_clean_surfaces": {"Cu(111)": {"cell": "1.48 nm², 108 atoms before the gas, 3×3 k-points and 540 eV", "doubts": ["Some of these results are doubtful; see the notes after them."], "whole_molecule": {"held_by": "no bond or hydrogen bond, going by distances", "shortest_distances_Å": {"its H to the face's Cu": 2.32}, "bader_charge_of_the_bound_molecule_e": -0.07, "binding_energy_eV": {"r²SCAN+rVV10": -0.95, "rev-vdW-DF2": -0.49, "optB88-vdW": -0.8, "spread": "0.46 eV (48%)"}, "vibrations": "calculated", "desorption": {"log10_prefactor_per_second_at_250_C": 19.3, "log10_rate_constant_per_second": {"r²SCAN+rVV10": [8.5, 10.5, 11.9], "rev-vdW-DF2": ["at once", "at once", "at once"], "optB88-vdW": [10.2, 11.9, 13.1]}}}, "fastest_reaction_by_r²SCAN+rVV10_at_250_C": {"equation": "Rh(acac)₃ → C₁₅H₂₀O₆Rh* + H*, by C–H scission", "doubts": ["Some of these results are doubtful; see the notes after them."], "sort": "scission of one of its C–H bonds", "lengths_at_its_top_Å": {"C–H, parting": 1.54}, "bader_charge_of_the_gas's_atoms_at_its_end_e": -0.8, "reaction_energy_eV": {"r²SCAN+rVV10": -1.14, "rev-vdW-DF2": -0.31, "optB88-vdW": -0.52, "spread": "0.83 eV (73%)"}, "vibrations": "calculated", "log10_prefactor_per_second_at_250_C": 12.2, "notes_on_the_results": {"doubts": ["By r²SCAN+rVV10 at 250 °C its H could return within a second, so its rate holds only if that H is carried off."]}}, "other_reactions": [{"equation": "Rh(acac)₃ → Rh(acac)₂* + acac*", "doubts": ["Some of these results are doubtful; see the notes after them."], "r²SCAN+rVV10": {"reaction_energy_eV": -2.52}, "notes_on_the_results": {"doubts": ["Its reaction energy is that of a lower form of the product, to which no way was calculated."]}}], "notes_on_the_results": {"doubts": ["The lowest pose, at -1.90 eV in r²SCAN+rVV10, has one of the molecule's own bonds open. It isn't taken as the bound molecule, as a reaction's path opens such a bond on its way. That can be easy, and a molecule that settles in that pose is held more firmly, and may face higher barriers, than is given."]}}, "Si₃N₄": {"cell": "2.33 nm², 210 atoms before the gas, 1×1 k-points and 540 eV", "whole_molecule": {"held_by": "1 hydrogen bond between its O and the face's H", "shortest_distances_Å": {"its O to the face's H": 2.22}, "bader_charge_of_the_bound_molecule_e": -0.02, "binding_energy_eV": {"r²SCAN+rVV10": -1.1, "rev-vdW-DF2": -0.93, "optB88-vdW": -1.24, "HSE06-D3(BJ)": -1.22, "ωB97M-V": -1.19, "spread": "0.31 eV (28%)"}, "vibrations": "calculated", "desorption": {"log10_prefactor_per_second_at_250_C": 19.3, "log10_rate_constant_per_second": {"r²SCAN+rVV10": [7.5, 9.8, 11.3], "rev-vdW-DF2": [9.6, 11.5, 12.7], "optB88-vdW": [5.8, 8.4, 10.1], "HSE06-D3(BJ)": [6.0, 8.6, 10.3], "ωB97M-V": [6.4, 8.9, 10.6], "spread": [3.8, 3.1, 2.6]}}}, "fastest_reaction_by_r²SCAN+rVV10_at_250_C": {"equation": "N–H* + Rh(acac)₃ → N–Rh(acac)₂* + Hacac", "sort": "exchange of its acac with the face's N–H", "lengths_at_its_top_Å": {"N–H, parting": 1.01, "H–O, forming": 3.1, "Rh–N, forming": 2.79}, "reaction_energy_with_the_by_product_in_the_gas_eV": {"r²SCAN+rVV10": 1.22, "rev-vdW-DF2": 1.09, "optB88-vdW": 0.91, "HSE06-D3(BJ)": 0.97, "ωB97M-V": 1.15, "spread": "0.31 eV (25%)"}, "desorption_barrier_of_the_by_product_eV": {"r²SCAN+rVV10": 1.35, "rev-vdW-DF2": 1.12, "optB88-vdW": 1.31, "HSE06-D3(BJ)": 1.26, "ωB97M-V": 1.46, "spread": "0.34 eV (25%)"}, "vibrations": "calculated", "log10_prefactor_per_second_at_250_C": 12.3, "notes_on_the_results": {"doubts": ["A path with a saddle 0.23 eV lower was passed over, for its poorer product or its other stages."]}}}}, "inhibitor_on_the_clean_surfaces": {"Cu(111)": {"cell": "0.88 nm², 64 atoms before the gas, 4×4 k-points and 510 eV", "whole_molecule": {"held_by": "1 bond between its S and the face's Cu", "shortest_distances_Å": {"its S to the face's Cu": 2.34}, "bader_charge_of_the_bound_molecule_e": 0.05, "binding_energy_eV": {"r²SCAN+rVV10": -1.14, "rev-vdW-DF2": -0.9, "optB88-vdW": -1.0, "spread": "0.24 eV (21%)"}, "vibrations": "calculated", "desorption": {"log10_prefactor_per_second_at_250_C": 17.3, "log10_rate_constant_per_second": {"r²SCAN+rVV10": [4.6, 7.0, 8.7], "rev-vdW-DF2": [7.4, 9.3, 10.6], "optB88-vdW": [6.3, 8.4, 9.9], "spread": [2.8, 2.3, 1.9]}}}, "fastest_reaction_by_r²SCAN+rVV10_at_250_C": {"equation": "BuSH → SBu* + H*, by S–H scission", "doubts": ["Some of these results are doubtful; see the notes after them."], "sort": "scission of its S–H bond", "lengths_at_its_top_Å": {"S–H, parting": 1.67}, "bader_charge_of_the_gas's_atoms_at_its_end_e": -0.68, "vibrations": "calculated", "log10_prefactor_per_second_at_250_C": 13.1, "notes_on_the_results": {"doubts": ["Its reaction energy is that of a lower form of the product, to which no way was calculated."]}}, "other_reactions": [{"equation": "BuSH → SH* + C₄H₉*", "doubts": ["Some of these results are doubtful; see the notes after them."], "notes_on_the_results": {"doubts": ["At 250 °C its product mostly falls back.", "Its reaction energy is that of a lower form of the product, to which no way was calculated."]}}]}, "Si₃N₄": {"cell": "1.16 nm², 105 atoms before the gas, 1×1 k-points and 510 eV", "whole_molecule": {"held_by": "1 hydrogen bond between its H and the face's N and 1 hydrogen bond between its S and the face's H", "shortest_distances_Å": {"its H to the face's N": 2.03, "its S to the face's H": 2.5}, "bader_charge_of_the_bound_molecule_e": -0.04, "binding_energy_eV": {"r²SCAN+rVV10": -0.77, "rev-vdW-DF2": -0.71, "optB88-vdW": -0.87, "HSE06-D3(BJ)": -0.88, "ωB97M-V": -0.77, "spread": "0.17 eV (22%)"}, "vibrations": "calculated", "desorption": {"log10_prefactor_per_second_at_250_C": 17.4, "log10_rate_constant_per_second": {"r²SCAN+rVV10": [9.4, 10.9, 11.9], "rev-vdW-DF2": [10.1, 11.5, 12.4], "optB88-vdW": [8.2, 9.9, 11.1], "HSE06-D3(BJ)": [8.0, 9.8, 11.0], "ωB97M-V": [9.4, 10.9, 11.9], "spread": [2.1, 1.7, 1.4]}}}, "fastest_reaction_by_r²SCAN+rVV10_at_250_C": {"equation": "NH₂* + BuSH → SBu* + NH₃", "sort": "condensation of its S–H with the face's N–H group", "lengths_at_its_top_Å": {"S–H, parting": 2.42, "H–N, forming": 1.02, "Si–S, forming": 2.84}, "reaction_energy_with_the_by_product_in_the_gas_eV": {"r²SCAN+rVV10": -0.19, "rev-vdW-DF2": -0.22, "optB88-vdW": -0.29, "HSE06-D3(BJ)": -0.34, "ωB97M-V": -0.2, "spread": "0.15 eV (79%)"}, "the_same_with_the_product_settled_to_a_lower_form_which_the_rates_do_not_use_eV": {"r²SCAN+rVV10": -0.32, "rev-vdW-DF2": -0.33, "optB88-vdW": -0.42, "HSE06-D3(BJ)": -0.46, "ωB97M-V": -0.36, "spread": "0.14 eV (44%)"}, "desorption_barrier_of_the_by_product_eV": {"r²SCAN+rVV10": 0.54, "rev-vdW-DF2": 0.51, "optB88-vdW": 0.57, "HSE06-D3(BJ)": 0.56, "ωB97M-V": 0.55, "spread": "0.06 eV (11%)"}, "vibrations": "calculated", "log10_prefactor_per_second_at_250_C": 11.6}, "other_reactions": [{"equation": "BuSH → SBu* + H*, by S–H scission, opening one of the face's Si–N bonds", "notes_on_the_results": {"doubts": ["At 250 °C its product mostly falls back."]}}]}}, "inhibitor_layers": {"Cu(111)": {"form": "a layer of C₄H₉S from BuSH, held by S–Cu bonds (BuSH → C₄H₉S* + ½ H₂)", "molecules_in_the_cell": 9, "molecules_per_nm2": 6.1, "height_Å": 7.9, "bonds_to_the_face": {"S–Cu": {"for_each_molecule": 3.0, "mean_Å": 2.31}}, "share_of_the_face_hidden_from_above": 0.97, "widest_opening_from_above_Å": 0.4, "widest_opening_with_one_missing_Å": 2.2, "energy_of_adding_the_first_eV": {"r²SCAN+rVV10": -1.59, "rev-vdW-DF2": -1.2, "optB88-vdW": -1.23, "spread": "0.39 eV (25%)"}, "loss_by_heat": {"equation": "C₄H₉S* → C₄H₉* + S*", "doubts": ["Some of these results are doubtful; see the notes after them."], "reaction_energy_eV": {"r²SCAN+rVV10": 1.39, "rev-vdW-DF2": 1.29, "optB88-vdW": 1.25, "spread": "0.14 eV (10%)"}, "vibrations": "calculated and estimated", "log10_rate_of_crossing_its_top_per_molecule_per_second": {"r²SCAN+rVV10": [-5.1, -1.6, 0.7], "rev-vdW-DF2": [-3.7, -0.5, 1.7], "optB88-vdW": [-3.4, -0.3, 1.9], "spread": [1.7, 1.3, 1.2]}, "notes_on_the_results": {"doubts": ["By r²SCAN+rVV10 at 250 °C its product mostly falls back, so its rate of crossing is an upper limit on its decomposing by this path.", "In C₄H₉S* → C₄H₉* + S* nothing was followed to the gas. Its products lie where the path ended, which may be far above their lowest places. So the molecule may decompose nearly as fast as it crosses that top."]}}, "loss_by_H₂": {"equation": "C₄H₉S* + H₂ → BuSH + H*", "reaction_energy_with_the_by_product_in_the_gas_eV": {"r²SCAN+rVV10": 1.69, "rev-vdW-DF2": 1.47, "optB88-vdW": 1.7, "spread": "0.23 eV (14%)"}, "the_same_with_the_product_settled_to_a_lower_form_which_the_rates_do_not_use_eV": {"r²SCAN+rVV10": 1.4, "rev-vdW-DF2": 1.22, "optB88-vdW": 1.45, "spread": "0.23 eV (16%)"}, "vibrations": "calculated", "notes_on_the_results": {"doubts": ["This is of H₂'s binding. No bound state of the whole molecule was found."]}}}, "Si₃N₄": {"height_Å": 4.0, "bonds_to_the_face": {"S–Si": {"for_each_molecule": 1.0, "mean_Å": 2.16}}, "share_of_the_face_hidden_from_above": 0.75, "widest_opening_with_one_missing_Å": 5.9, "face's_protons_left_in_the_cell": {"N–H": 9}, "energy_of_adding_the_first_eV": {"r²SCAN+rVV10": -0.42, "rev-vdW-DF2": -0.42, "optB88-vdW": -0.54, "HSE06-D3(BJ)": -0.61, "ωB97M-V": -0.45, "spread": "0.19 eV (45%)"}, "notes_on_the_results": {"doubts": ["By r²SCAN+rVV10 this form wouldn't be taken up in 100 s at 100 Pa and then stay for a second, between 100 and 300 °C, so the layer may not form."]}}}, "precursor_on_a_full_layer": {"Cu(111)": {"note": "These take the layer as given, though r²SCAN+rVV10 doesn't show it to stay at 350 °C.", "cell": "1.48 nm², with 234 atoms in the slab and its layer, 2×2 k-points and a cutoff of 540 eV", "whole_molecule": {"held_by": "no bond or hydrogen bond, going by distances", "shortest_distances_Å": {"its H to an inhibitor's H": 2.28}, "height_of_its_Rh_above_the_undisturbed_layer's_highest_heavy_atom_Å": 4.7, "bader_charge_of_the_bound_molecule_e": 0.0, "binding_energy_eV": {"r²SCAN+rVV10": -0.46, "rev-vdW-DF2": -0.42, "optB88-vdW": -0.71, "spread": "0.29 eV (63%)"}, "vibrations": "estimated", "desorption": {"log10_rate_constant_per_second": {"r²SCAN+rVV10": ["at once", "at once", "at once"], "rev-vdW-DF2": ["at once", "at once", "at once"], "optB88-vdW": [11.6, 13.0, "at once"]}}}}, "Si₃N₄": "It wasn't calculated, since this layer isn't shown to stay at any of these temperatures, by any of the methods."}, "precursor_on_a_layer_with_one_molecule_missing": {"Cu(111)": {"note": "These take the layer as given, though r²SCAN+rVV10 doesn't show it to stay at 350 °C.", "cell": "1.48 nm², with 220 atoms in the slab and its layer, 2×2 k-points and a cutoff of 540 eV", "whole_molecule": {"held_by": "no bond or hydrogen bond, going by distances", "shortest_distances_Å": {"its O to an inhibitor's H": 2.4}, "height_of_its_Rh_above_the_undisturbed_layer's_highest_heavy_atom_Å": 2.8, "bader_charge_of_the_bound_molecule_e": 0.0, "binding_energy_eV": {"r²SCAN+rVV10": -1.01, "rev-vdW-DF2": -0.88, "optB88-vdW": -1.35, "spread": "0.47 eV (47%)"}, "vibrations": "estimated", "desorption": {"log10_prefactor_per_second_at_250_C": 18.8, "log10_rate_constant_per_second": {"r²SCAN+rVV10": [8.1, 10.2, 11.6], "rev-vdW-DF2": [9.6, 11.4, 12.6], "optB88-vdW": [4.0, 6.9, 8.8], "spread": [5.6, 4.5, 3.8]}}}, "fastest_reaction_by_r²SCAN+rVV10_at_250_C": {"equation": "Rh(acac)₃ → C₁₅H₂₀O₆Rh* + H*, by C–H scission", "doubts": ["Its way in between the inhibitors wasn't followed all the way from the gas, and may have a higher point.", "Some of these results are doubtful; see the notes after them."], "sort": "scission of one of its C–H bonds", "lengths_at_its_top_Å": {"C–H, parting": 1.89}, "vibrations": "from the clean face and estimated", "log10_prefactor_per_second_at_250_C": 11.8, "notes_on_the_results": {"doubts": ["By r²SCAN+rVV10 at 250 °C its H could return within a second, so its rate holds only if that H is carried off.", "Its saddle wasn't followed down to the reactants and the products.", "The search drew one of the face's own Cu atoms 3.0 Å up, and the energies include that. No barrier to that was calculated.", "The search drew one of the face's own Cu atoms 2.3 Å up in the products, and the energies include that. No barrier to that was calculated."]}}}, "Si₃N₄": "It wasn't calculated, since this layer isn't shown to stay at any of these temperatures, by any of the methods."}, "comparison": {"about": "These are calculated steps on ideal slabs, and no forecast of whether or where a film grows, even where the methods agree. A rule that we built on such steps called 22 of 50 published cases of selective deposition rightly (44%), where always saying “no selectivity” gets 25. What follows comes from the same states as the rates above. The precursor's uptake is how often an empty site gains it for at least a second. Where the bound molecule stays that long, every collision is assumed to count, less any that a calculated saddle before that state turns back. Otherwise it's the collisions times the chance of its likeliest reaction that leaves its central atom there. It has a range where a product can fall back or carry that atom off, or where the whole molecule, if it ignored its neighbours, would fill most sites but leaves within a second, as the further step that uses that state up takes a second or no time. Where r²SCAN+rVV10 has a by-product leave within that second, its calculated exit is the further step, and gives no range. By our own criterion the inhibitor stays where a lone molecule takes the layer's form within 100 s at 100 Pa, and then can't return to the gas within a second. A form that loses an H to a metal, or an acidic one to a bare metallic nitride's N or a metal's adsorbed O (whose hop to the metal is assumed), stays instead unless it's over 0.2 eV uphill in free energy, with that H adsorbed or gone as H₂ at 0.1 Pa, and always where we lack the H's energy. The layer is then taken to be complete, unless heat removes one of its molecules, or takes one over the top of a scission on a metal (other than a β hydrogen's), within a second, which may only thin it, and the precursor then has no rate. Nor has it where a form that wouldn't last crosses such a top, or loses one of two fragments other than H, sooner than it returns to the gas. Otherwise, where no form stays the surface is taken to be clean, though a few molecules may still break there, and where only another form does, whose layer wasn't calculated, the precursor has no rate. A layer is full by our own cut-off on what a further molecule gains, and a missing molecule's site is as it was before the inhibitor came. Further bonds, cross-links and reactions of a molecule's leftover ligands are left out, and only a few sorts of loss were searched. A form that has given off a by-product is assumed not to return, though on a hydroxylated oxide it might, by taking a neighbouring OH's proton.", "the_inhibitor's_fate": {"Cu(111)": {"r²SCAN+rVV10": ["stays", "stays", "may decompose"], "rev-vdW-DF2": ["stays", "stays", "may decompose"], "optB88-vdW": ["stays", "stays", "thins or decomposes"]}, "Si₃N₄": {"r²SCAN+rVV10": ["reacts too slowly to stay", "reacts too slowly to stay", "reacts too slowly to stay"], "rev-vdW-DF2": ["reacts too slowly to stay", "reacts too slowly to stay", "reacts too slowly to stay"], "optB88-vdW": ["reacts too slowly to stay", "reacts too slowly to stay", "reacts too slowly to stay"], "HSE06-D3(BJ)": ["reacts too slowly to stay", "reacts too slowly to stay", "reacts too slowly to stay"], "ωB97M-V": ["reacts too slowly to stay", "reacts too slowly to stay", "reacts too slowly to stay"]}}, "log10_of_the_precursor's_uptake_on_Cu(111)_over_that_on_Si₃N₄": {"without the inhibitor": {"r²SCAN+rVV10": [13.6, 10.6, 8.9], "rev-vdW-DF2": [5.6, 4.5, 3.8], "optB88-vdW": [3.6, 2.7, 2.3], "spread": [10.0, 7.9, 6.6]}}, "at_250_C": {"the inhibitor": "By r²SCAN+rVV10, on Cu(111) the inhibitor stays, and on Si₃N₄ it reacts too slowly to stay. On Cu(111) heat breaks up a better-held molecule of the layer in very roughly 10^2 s (C₄H₉S* → C₄H₉* + S*, +1.4 eV), though its fragments lie so high, where its path ended, that they would nearly always rejoin. What that leaves can differ from the calculated gap. On Si₃N₄ the inhibitor would react in about 10^4.7 s, so a longer dose or a slightly lower barrier would leave some of it.", "without the inhibitor": "By r²SCAN+rVV10, on Cu(111) the precursor is taken up by reacting (Rh(acac)₃ → C₁₅H₂₀O₆Rh* + H*, by C–H scission), at about 10^1 s⁻¹. On Cu(111) that holds only if the H that it loses doesn't return. On Si₃N₄ the precursor is taken up by reacting (N–H* + Rh(acac)₃ → N–Rh(acac)₂* + Hacac), at about 10^-9 s⁻¹. On Si₃N₄ that reaction may have an easier way than the one that is given, so the rate may be too low. Its calculated uptake is at least tenfold faster on Cu(111) by all 3 methods. It's under 10^-4 s⁻¹ on both by rev-vdW-DF2."}}, "run_times": {"about": "Measured hours of all the calculations that this pair draws on, most of which other records share. A card is a GPU.", "programs": ["dft", "dft", "PET-MAD-S 1.6.0", "dft-python", "simple-dftd3 1.7"], "r²SCAN+rVV10": {"core_hours": 3999.23}, "rev-vdW-DF2": {"core_hours": 327.25}, "optB88-vdW": {"core_hours": 367.04}, "HSE06-D3(BJ)": {"core_hours": 20.77, "card_hours": 0.07}, "ωB97M-V": {"core_hours": 118.32, "card_hours": 0.14}, "searches, and other runs": {"core_hours": 1133.82, "card_hours": 0.36}}}